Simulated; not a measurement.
{"material": "Pd₅In₃ on GaN(0001)", "family": "contacts to nitride semiconductors", "design": {"semiconductor": "GaN", "face": "(0001)", "contact": "Pd5In3"}, "name": "Pd₅In₃ on GaN(0001)", "semiconductor": "GaN", "semiconductor_face": "(0001)", "contact": "Pd5In3", "contact_structure": "relaxed from COD 1539292", "contact_space_group": "Pbam", "spin": "none, so any magnetic order is left out", "terminating_element": null, "segregated_element": null, "method": "Periodic cells of alternating semiconductor and contact, each with two interfaces and its own orientation of the contact, which takes the strain. The learned potential PET-MAD chose each cell's endings and arrangement. Our DFT code then relaxed all but the semiconductor's middle in r²SCAN (PAW, 480 eV). A barrier joins r²SCAN's Fermi level to the bulk's HSE06 band edges through the electrostatic potential in that middle, with spin–orbit coupling in the valence edge. It is the named face's, and the interface energy is the mean of that face's and the opposite one's. The interface energy is against the bulk semiconductor and the strained contact, whose strain energy is the learned potential's, at the chemical potentials given, which are in the middle of any range that is left free, and against the pure element for any added atoms. That with no reservoir has each cell at the potentials that favour it least, of those that the two crystals allow. A relaxation has settled once its forces are under 0.12 eV/Å and the next step promises under 0.03 eV, or once they are under 0.35 eV/Å and two steps have gained under 0.03 eV.", "check_against_measurements": {"summary": "This method failed its comparison with measurements on such contacts. Against published electron barriers of 13 contacts on GaN and AlN, it was 1.16 eV off (root mean square), though studies of n-type and p-type layers differ by more than that among themselves. Within one study, the difference between two contacts was 1.00 eV off, which is worse than the 0.42 eV of predicting none. AlGaN₂, BN, most compounds and interface energies are unchecked. That comparison came before the search was made to favour stoichiometric faces, and a rerun of most of its cases was still worse than predicting none. The calculated gaps of GaN and AlN are 3.15 and 5.61 eV, against a measured 3.43 (Liu et al., MRS Proceedings) and 6.02 (Physical Review B 82, 075208, 2010). So these values are this method's, and aren't known to be a real contact's.", "properties": {}}, "notes": ["with one cell, the barrier is that of the arrangement found, and another search could give a different one", "on this polar face the barrier is rough, as the potential's slope in the semiconductor's middle is followed in a straight line to the face", "every interface is clean and at 0 K; the search lets the outer 3 to 4 Å of each crystal mix, which for a reactive metal can take up most or all of the contact, as that may be only 11 Å thick", "the search is short and can miss the lowest arrangement, and the barriers have no image lowering or band bending", "the k-mesh is shifted to leave out the zone's centre, so states at a band's very edge aren't sampled; a negative barrier means that the Fermi level lies in the band, and its size is rough", "VASP supplied the band edges' small steps from the k-mesh to the true extrema, and the spin–orbit shift", "in choosing the cells, any more or less N than a stoichiometric face has was priced at whichever end of the semiconductor's range of chemical potentials favours it least", "the search could add or remove outer atoms, so the element that meets the contact needn't be the one that usually ends this face"], "electron_barrier_eV": 1.08, "hole_barrier_eV": 2.07, "hse06_band_gap_eV": 3.15, "interface_energy_J_per_m2": 1.75, "interface_energy_with_no_reservoir_J_per_m2": 1.86, "values_are": "means over the cells", "cells_without_a_result": 0, "barrier_standard_error_eV": 0.27, "barrier_standard_error_is": "from the 0.27 eV by which such a contact's cells usually scatter", "chemical_potentials_against_the_elements_eV": {"Ga": -0.65, "N": -0.65, "Pd": -0.47, "In": -0.78}, "cells": [{"contact_face": "(010)", "contact_strains_percent": [0.2, -2.4], "area_angstrom2": 70.4, "formula": "Ga72In33N72Pd57", "electron_barrier_eV": 1.08, "hole_barrier_eV": 2.07, "interface_energy_J_per_m2": 1.75, "rough_electron_barrier_at_the_opposite_face_eV": 2.26, "k_mesh": [6, 2, 1], "largest_force_eV_per_angstrom": 0.064, "relaxation_settled": true, "thickest_mixed_layer_angstrom": 0.0, "contact_atoms": 90, "contact_atoms_over_3.6_angstrom_from_the_semiconductors": 70, "structure_from_the_learned_potential": {"lattice_angstrom": [[0.0, 5.523, 0.0], [-12.754, 0.0, 0.0], [-4.5, -2.23, 44.992]], "species": ["Pd", "Pd", "Pd", "Pd", "Pd", "Pd", "In", "In", "In", "Pd", "Pd", "Pd", "Pd", "Pd", "Pd", "In", "In", "In", "N", "N", "N", "N", "N", "N", "N", "N", "Ga", "Ga", "Ga", "Ga", "Ga", "Ga", "Ga", "Ga", "N", "N", "N", "N", "N", "N", "N", "N", "Ga", "Ga", "Ga", "Ga", "Ga", "Ga", "Ga", "Ga", "N", "N", "N", "N", "N", "N", "N", "N", "Ga", "Ga", "Ga", "Ga", "Ga", "Ga", "Ga", "Ga", "N", "N", "N", "N", "N", "N", "N", "N", "Ga", "Ga", "Ga", "Ga", "Ga", "Ga", "Ga", "Ga", "N", "N", "N", "N", "N", "N", "N", "N", "Ga", "Ga", "Ga", "Ga", "Ga", "Ga", "Ga", "Ga", "N", "N", "N", "N", "N", "N", "N", "N", "Ga", "Ga", "Ga", "Ga", "Ga", "Ga", "Ga", "Ga", "N", "N", "N", "N", "N", "N", "N", "N", "Ga", "Ga", "Ga", "Ga", "Ga", "Ga", "Ga", "Ga", "N", "N", "N", "N", "N", "N", "N", "N", "Ga", "Ga", "Ga", "Ga", "Ga", "Ga", "Ga", "Ga", "N", "N", "N", "N", "N", "N", "N", "N", "Ga", "Ga", "Ga", "Ga", "Ga", "Ga", "Ga", "Ga", "Pd", "Pd", "Pd", "Pd", "Pd", "Pd", "In", "In", "In", "Pd", "Pd", "Pd", "Pd", "In", "Pd", "In", "In", "Pd", "Pd", "Pd", "Pd", "In", "In", "In", "Pd", "Pd", "Pd", "Pd", "Pd", "Pd", "In", "In", "In", "Pd", "Pd", "Pd", "In", "In", "In", "Pd", "Pd", "Pd", "Pd", "Pd", "Pd", "In", "In", "In", "Pd", "Pd", "Pd", "Pd", "Pd", "Pd", "In", "In", "In", "Pd", "Pd", "Pd", "Pd", "Pd", "Pd", "In", "In", "In", "Pd", "Pd", "Pd", "In", "In", "In"], "cartesian_positions_angstrom": [[-1.582, 3.447, -15.527], [-5.837, 3.464, -15.484], [-10.081, 3.465, -15.479], [-5.85, 0.728, -15.354], [-10.069, 0.728, -15.352], [-1.582, 0.685, -15.322], [-12.243, 2.031, -14.226], [-3.678, 2.03, -14.227], [-7.961, 2.103, -14.067], [-7.958, 4.757, -14.085], [-3.673, 4.758, -13.967], [-12.252, 4.759, -13.96], [-1.588, 2.919, -12.801], [-10.288, 2.883, -12.71], [-5.638, 2.888, -12.718], [-10.04, 0.099, -12.682], [-5.879, 0.105, -12.68], [-1.592, 0.176, -12.429], [-11.126, 2.756, -10.687], [-4.81, 2.757, -10.687], [-0.08, 5.514, -10.694], [-3.102, 5.514, -10.694], [-1.59, 2.755, -10.664], [-7.97, 2.755, -10.702], [-9.598, 0.01, -10.608], [-6.338, 0.011, -10.609], [-12.728, 1.834, -10.116], [-3.207, 1.835, -10.117], [-7.967, 4.567, -10.115], [-4.712, 4.583, -10.072], [-11.223, 4.583, -10.074], [-9.529, 1.873, -10.036], [-6.408, 1.875, -10.039], [-1.59, 4.544, -9.919], [-12.748, 1.841, -8.115], [-3.19, 1.841, -8.116], [-7.969, 4.608, -8.119], [-4.763, 4.603, -8.103], [-11.175, 4.603, -8.104], [-9.563, 1.848, -8.071], [-6.375, 1.848, -8.073], [-1.592, 4.588, -8.009], [-7.969, 2.774, -7.467], [-9.563, 5.521, -7.489], [-6.376, 5.521, -7.489], [-11.163, 2.763, -7.472], [-4.776, 2.763, -7.472], [-1.592, 2.731, -7.455], [-3.196, 0.013, -7.453], [-12.742, 0.013, -7.453], [-9.564, -0.002, -5.515], [-11.161, 2.763, -5.505], [-6.376, -0.002, -5.516], [-7.97, 2.764, -5.501], [-3.191, 0.003, -5.495], [-4.778, 2.763, -5.505], [0.005, 0.003, -5.495], [-1.593, 2.752, -5.496], [-11.153, 4.603, -4.875], [0.004, 1.842, -4.869], [-7.97, 4.604, -4.878], [-9.564, 1.84, -4.881], [-4.786, 4.603, -4.875], [-6.376, 1.84, -4.881], [-1.593, 4.601, -4.878], [-3.19, 1.842, -4.869], [-11.16, 4.602, -2.917], [0.0, 1.841, -2.917], [-7.971, 4.602, -2.917], [-9.565, 1.841, -2.917], [-4.783, 4.602, -2.917], [-6.377, 1.841, -2.917], [-1.594, 4.602, -2.917], [-3.188, 1.841, -2.917], [-9.565, 0.0, -2.277], [-11.16, 2.761, -2.277], [-6.377, 0.0, -2.277], [-7.971, 2.761, -2.277], [-3.188, 0.0, -2.277], [-4.783, 2.761, -2.277], [0.0, 0.0, -2.277], [-1.594, 2.761, -2.277], [-9.565, 0.0, -0.32], [-11.16, 2.761, -0.32], [-6.377, 0.0, -0.32], [-7.971, 2.761, -0.32], [-3.188, 0.0, -0.32], [-4.783, 2.761, -0.32], [0.0, 0.0, -0.32], [-1.594, 2.761, -0.32], [-11.16, 4.602, 0.32], [0.0, 1.841, 0.32], [-7.971, 4.602, 0.32], [-9.565, 1.841, 0.32], [-4.783, 4.602, 0.32], [-6.377, 1.841, 0.32], [-1.594, 4.602, 0.32], [-3.188, 1.841, 0.32], [-11.16, 4.602, 2.277], [0.0, 1.841, 2.277], [-7.971, 4.602, 2.277], [-9.565, 1.841, 2.277], [-4.783, 4.602, 2.277], [-6.377, 1.841, 2.277], [-1.594, 4.602, 2.277], [-3.188, 1.841, 2.277], [-9.565, 0.0, 2.917], [-11.16, 2.761, 2.917], [-6.377, 0.0, 2.917], [-7.971, 2.761, 2.917], [-3.188, 0.0, 2.917], [-4.783, 2.761, 2.917], [0.0, 0.0, 2.917], [-1.594, 2.761, 2.917], [-9.572, -0.0, 4.878], [-11.163, 2.761, 4.879], [-6.377, -0.001, 4.877], [-7.976, 2.756, 4.874], [-3.186, -0.002, 4.876], [-4.782, 2.759, 4.873], [-0.002, -0.003, 4.88], [-1.595, 2.763, 4.882], [-11.164, 4.6, 5.513], [-0.001, 1.837, 5.505], [-7.976, 4.599, 5.49], [-9.572, 1.841, 5.506], [-4.778, 4.599, 5.497], [-6.377, 1.845, 5.498], [-1.594, 4.604, 5.516], [-3.188, 1.838, 5.502], [-7.978, 4.594, 7.448], [-4.779, 4.596, 7.457], [-6.375, 1.851, 7.462], [-3.188, 1.834, 7.464], [-9.58, 1.841, 7.474], [-0.004, 1.832, 7.468], [-11.163, 4.597, 7.483], [-1.597, 4.607, 7.489], [-6.381, -0.001, 8.033], [-7.981, 2.759, 8.077], [-9.56, -0.003, 8.08], [-1.595, 2.755, 8.081], [-4.769, 2.76, 8.09], [-3.203, 0.003, 8.104], [-11.18, 2.756, 8.107], [-12.75, 0.004, 8.117], [-6.395, 5.526, 9.979], [-7.99, 2.748, 10.055], [-9.523, 5.511, 10.051], [-4.749, 2.752, 10.067], [-3.238, 5.515, 10.082], [-1.593, 2.745, 10.042], [-12.736, 5.511, 10.096], [-11.214, 2.742, 10.088], [-6.374, 1.836, 10.652], [-1.613, 4.6, 10.676], [-7.928, 4.58, 10.698], [-9.584, 1.833, 10.712], [-11.121, 4.596, 10.729], [-4.851, 4.593, 10.724], [-3.171, 1.828, 10.789], [-0.044, 1.814, 10.826], [-1.822, 3.14, 12.733], [-6.118, 3.216, 12.744], [-10.292, 3.185, 12.771], [-6.097, 0.437, 12.785], [-1.821, 0.486, 12.794], [-10.314, 0.464, 12.822], [-12.464, 4.591, 13.742], [-3.93, 4.591, 13.75], [-8.214, 4.594, 13.843], [-12.437, 1.894, 14.116], [-3.977, 1.9, 14.121], [-8.195, 1.897, 14.191], [-1.822, 3.67, 15.463], [-6.066, 0.885, 15.492], [-10.349, 3.658, 15.513], [-10.338, 0.896, 15.515], [-1.827, 0.915, 15.49], [-6.058, 3.651, 15.514], [-3.942, 5.32, 16.702], [-8.2, 5.315, 16.71], [-12.468, 5.325, 16.708], [-3.945, 2.642, 17.055], [-8.201, 2.638, 17.064], [-12.463, 2.646, 17.06], [-6.075, 1.261, 18.238], [-10.331, 1.264, 18.248], [-1.828, 1.259, 18.243], [-6.076, 4.019, 18.349], [-10.33, 4.021, 18.344], [-1.829, 4.017, 18.325], [-3.953, 5.402, 19.488], [-8.204, 5.403, 19.492], [-12.459, 5.402, 19.491], [-3.954, 2.558, 19.849], [-8.204, 2.559, 19.854], [-12.458, 2.559, 19.85], [-6.079, 3.644, 21.109], [-10.332, 3.646, 21.104], [-1.83, 3.647, 21.097], [-6.078, 0.881, 21.099], [-10.331, 0.882, 21.104], [-1.83, 0.884, 21.104], [-3.953, 4.73, 22.354], [-8.207, 4.729, 22.354], [-12.46, 4.729, 22.356], [-3.954, 1.886, 22.704], [-8.207, 1.885, 22.704], [-12.458, 1.885, 22.695], [-6.081, 3.268, 23.876], [-10.335, 3.268, 23.87], [-1.83, 3.269, 23.868], [-6.08, 0.507, 23.959], [-10.334, 0.506, 23.969], [-1.829, 0.507, 23.971], [-3.958, 4.638, 25.128], [-8.204, 4.638, 25.127], [-12.459, 4.641, 25.136], [-3.95, 1.962, 25.48], [-8.211, 1.962, 25.479], [-12.459, 1.962, 25.464], [-6.08, 3.618, 26.769], [-10.327, 3.636, 26.748], [-1.834, 3.636, 26.748], [-6.081, 0.862, 26.71], [-10.338, 0.867, 26.73], [-1.825, 0.867, 26.734], [-3.954, 5.306, 27.977], [-8.208, 5.306, 27.976], [-12.458, 5.328, 28.034], [-3.946, 2.629, 28.329], [-8.216, 2.63, 28.325], [-12.458, 2.646, 28.25]]}, "structure_relaxed_in_r2scan": {"lattice_angstrom": [[0.0, 5.523, 0.0], [-12.754, 0.0, 0.0], [-4.495, -2.197, 45.013]], "species": ["Pd", "Pd", "Pd", "Pd", "Pd", "Pd", "In", "In", "In", "Pd", "Pd", "Pd", "Pd", "Pd", "Pd", "In", "In", "In", "N", "N", "N", "N", "N", "N", "N", "N", "Ga", "Ga", "Ga", "Ga", "Ga", "Ga", "Ga", "Ga", "N", "N", "N", "N", "N", "N", "N", "N", "Ga", "Ga", "Ga", "Ga", "Ga", "Ga", "Ga", "Ga", "N", "N", "N", "N", "N", "N", "N", "N", "Ga", "Ga", "Ga", "Ga", "Ga", "Ga", "Ga", "Ga", "N", "N", "N", "N", "N", "N", "N", "N", "Ga", "Ga", "Ga", "Ga", "Ga", "Ga", "Ga", "Ga", "N", "N", "N", "N", "N", "N", "N", "N", "Ga", "Ga", "Ga", "Ga", "Ga", "Ga", "Ga", "Ga", "N", "N", "N", "N", "N", "N", "N", "N", "Ga", "Ga", "Ga", "Ga", "Ga", "Ga", "Ga", "Ga", "N", "N", "N", "N", "N", "N", "N", "N", "Ga", "Ga", "Ga", "Ga", "Ga", "Ga", "Ga", "Ga", "N", "N", "N", "N", "N", "N", "N", "N", "Ga", "Ga", "Ga", "Ga", "Ga", "Ga", "Ga", "Ga", "N", "N", "N", "N", "N", "N", "N", "N", "Ga", "Ga", "Ga", "Ga", "Ga", "Ga", "Ga", "Ga", "Pd", "Pd", "Pd", "Pd", "Pd", "Pd", "In", "In", "In", "Pd", "Pd", "Pd", "Pd", "In", "Pd", "In", "In", "Pd", "Pd", "Pd", "Pd", "In", "In", "In", "Pd", "Pd", "Pd", "Pd", "Pd", "Pd", "In", "In", "In", "Pd", "Pd", "Pd", "In", "In", "In", "Pd", "Pd", "Pd", "Pd", "Pd", "Pd", "In", "In", "In", "Pd", "Pd", "Pd", "Pd", "Pd", "Pd", "In", "In", "In", "Pd", "Pd", "Pd", "Pd", "Pd", "Pd", "In", "In", "In", "Pd", "Pd", "Pd", "In", "In", "In"], "cartesian_positions_angstrom": [[-1.585, 3.43, -15.56], [-5.841, 3.448, -15.517], [-10.084, 3.449, -15.514], [-5.854, 0.703, -15.34], [-10.071, 0.704, -15.342], [-1.585, 0.678, -15.305], [-12.232, 2.033, -14.206], [-3.692, 2.031, -14.209], [-7.962, 2.078, -14.105], [-7.961, 4.735, -14.052], [-3.667, 4.735, -13.973], [-12.259, 4.735, -13.974], [-1.587, 2.916, -12.797], [-10.225, 2.894, -12.705], [-5.697, 2.896, -12.71], [-10.084, 0.114, -12.672], [-5.842, 0.117, -12.67], [-1.587, 0.167, -12.428], [-11.127, 2.765, -10.698], [-4.812, 2.765, -10.698], [-0.084, 5.522, -10.697], [-3.102, 5.522, -10.699], [-1.593, 2.758, -10.662], [-7.972, 2.768, -10.714], [-9.605, 0.018, -10.618], [-6.335, 0.018, -10.618], [-12.73, 1.843, -10.107], [-3.209, 1.842, -10.108], [-7.97, 4.58, -10.121], [-4.71, 4.583, -10.068], [-11.229, 4.583, -10.068], [-9.536, 1.881, -10.038], [-6.405, 1.881, -10.04], [-1.594, 4.541, -9.919], [-12.748, 1.842, -8.112], [-3.193, 1.842, -8.113], [-7.97, 4.61, -8.127], [-4.764, 4.605, -8.102], [-11.177, 4.606, -8.103], [-9.562, 1.85, -8.074], [-6.378, 1.85, -8.076], [-1.594, 4.591, -8.01], [-7.97, 2.776, -7.464], [-9.564, 5.523, -7.487], [-6.377, 5.523, -7.487], [-11.163, 2.764, -7.467], [-4.778, 2.763, -7.468], [-1.594, 2.733, -7.451], [-3.196, 0.014, -7.448], [-12.744, 0.013, -7.449], [-9.565, -0.002, -5.516], [-11.161, 2.764, -5.505], [-6.376, -0.001, -5.516], [-7.97, 2.766, -5.502], [-3.191, 0.004, -5.494], [-4.78, 2.764, -5.506], [0.004, 0.004, -5.494], [-1.594, 2.753, -5.496], [-11.155, 4.603, -4.876], [0.004, 1.843, -4.87], [-7.971, 4.606, -4.88], [-9.564, 1.841, -4.883], [-4.787, 4.603, -4.876], [-6.377, 1.841, -4.883], [-1.594, 4.601, -4.879], [-3.191, 1.843, -4.87], [-11.16, 4.602, -2.917], [0.0, 1.841, -2.917], [-7.971, 4.602, -2.917], [-9.565, 1.841, -2.917], [-4.783, 4.602, -2.917], [-6.377, 1.841, -2.917], [-1.594, 4.602, -2.917], [-3.188, 1.841, -2.917], [-9.565, 0.0, -2.277], [-11.16, 2.761, -2.277], [-6.377, 0.0, -2.277], [-7.971, 2.761, -2.277], [-3.188, 0.0, -2.277], [-4.783, 2.761, -2.277], [0.0, 0.0, -2.277], [-1.594, 2.761, -2.277], [-9.565, 0.0, -0.32], [-11.16, 2.761, -0.32], [-6.377, 0.0, -0.32], [-7.971, 2.761, -0.32], [-3.188, 0.0, -0.32], [-4.783, 2.761, -0.32], [0.0, 0.0, -0.32], [-1.594, 2.761, -0.32], [-11.16, 4.602, 0.32], [0.0, 1.841, 0.32], [-7.971, 4.602, 0.32], [-9.565, 1.841, 0.32], [-4.783, 4.602, 0.32], [-6.377, 1.841, 0.32], [-1.594, 4.602, 0.32], [-3.188, 1.841, 0.32], [-11.16, 4.602, 2.277], [0.0, 1.841, 2.277], [-7.971, 4.602, 2.277], [-9.565, 1.841, 2.277], [-4.783, 4.602, 2.277], [-6.377, 1.841, 2.277], [-1.594, 4.602, 2.277], [-3.188, 1.841, 2.277], [-9.565, 0.0, 2.917], [-11.16, 2.761, 2.917], [-6.377, 0.0, 2.917], [-7.971, 2.761, 2.917], [-3.188, 0.0, 2.917], [-4.783, 2.761, 2.917], [0.0, 0.0, 2.917], [-1.594, 2.761, 2.917], [-9.572, -0.001, 4.876], [-11.163, 2.761, 4.876], [-6.376, -0.001, 4.875], [-7.975, 2.757, 4.872], [-3.184, -0.003, 4.874], [-4.78, 2.758, 4.871], [-0.002, -0.004, 4.877], [-1.594, 2.762, 4.879], [-11.165, 4.6, 5.513], [-0.002, 1.835, 5.506], [-7.976, 4.6, 5.49], [-9.572, 1.841, 5.504], [-4.777, 4.599, 5.497], [-6.376, 1.846, 5.496], [-1.593, 4.602, 5.518], [-3.186, 1.837, 5.504], [-7.976, 4.596, 7.442], [-4.779, 4.596, 7.452], [-6.374, 1.852, 7.453], [-3.185, 1.833, 7.46], [-9.577, 1.841, 7.464], [-0.003, 1.828, 7.461], [-11.162, 4.597, 7.475], [-1.596, 4.603, 7.484], [-6.378, 0.001, 8.04], [-7.979, 2.758, 8.08], [-9.561, -0.003, 8.084], [-1.591, 2.75, 8.094], [-4.768, 2.759, 8.094], [-3.2, -0.001, 8.115], [-11.18, 2.753, 8.108], [-12.75, -0.001, 8.13], [-6.394, 5.521, 9.982], [-7.985, 2.744, 10.048], [-9.52, 5.507, 10.046], [-4.748, 2.744, 10.058], [-3.238, 5.504, 10.082], [-1.582, 2.728, 10.045], [-12.733, 5.502, 10.097], [-11.208, 2.732, 10.07], [-6.37, 1.834, 10.664], [-1.61, 4.584, 10.698], [-7.929, 4.575, 10.703], [-9.582, 1.832, 10.717], [-11.116, 4.581, 10.737], [-4.852, 4.583, 10.74], [-3.17, 1.821, 10.8], [-0.027, 1.804, 10.861], [-1.844, 3.133, 12.764], [-6.116, 3.209, 12.756], [-10.281, 3.166, 12.783], [-6.095, 0.438, 12.802], [-1.83, 0.485, 12.803], [-10.309, 0.445, 12.822], [-12.474, 4.574, 13.701], [-3.926, 4.584, 13.72], [-8.213, 4.588, 13.794], [-12.426, 1.863, 14.042], [-3.999, 1.883, 14.107], [-8.19, 1.891, 14.196], [-1.824, 3.7, 15.493], [-6.068, 0.88, 15.5], [-10.349, 3.678, 15.528], [-10.346, 0.907, 15.502], [-1.824, 0.943, 15.474], [-6.068, 3.659, 15.539], [-3.936, 5.334, 16.709], [-8.209, 5.325, 16.709], [-12.471, 5.344, 16.71], [-3.948, 2.662, 17.035], [-8.205, 2.656, 17.056], [-12.463, 2.668, 17.027], [-6.075, 1.258, 18.226], [-10.335, 1.258, 18.232], [-1.827, 1.256, 18.224], [-6.077, 4.011, 18.405], [-10.334, 4.011, 18.393], [-1.828, 4.008, 18.372], [-3.952, 5.408, 19.48], [-8.205, 5.409, 19.481], [-12.459, 5.408, 19.483], [-3.951, 2.553, 19.836], [-8.207, 2.553, 19.85], [-12.458, 2.553, 19.829], [-6.077, 3.629, 21.124], [-10.336, 3.633, 21.118], [-1.827, 3.635, 21.109], [-6.077, 0.872, 21.11], [-10.332, 0.874, 21.12], [-1.83, 0.879, 21.117], [-3.95, 4.736, 22.356], [-8.206, 4.732, 22.35], [-12.461, 4.739, 22.36], [-3.954, 1.884, 22.717], [-8.207, 1.882, 22.719], [-12.458, 1.887, 22.706], [-6.079, 3.291, 23.878], [-10.334, 3.293, 23.873], [-1.829, 3.293, 23.868], [-6.081, 0.532, 23.99], [-10.332, 0.531, 24.007], [-1.829, 0.531, 24.009], [-3.958, 4.639, 25.139], [-8.203, 4.64, 25.135], [-12.458, 4.643, 25.142], [-3.951, 1.962, 25.494], [-8.211, 1.963, 25.494], [-12.458, 1.965, 25.476], [-6.081, 3.624, 26.78], [-10.328, 3.644, 26.776], [-1.833, 3.646, 26.774], [-6.081, 0.858, 26.731], [-10.335, 0.873, 26.755], [-1.827, 0.875, 26.757], [-3.951, 5.312, 28.015], [-8.211, 5.311, 28.014], [-12.458, 5.33, 28.049], [-3.957, 2.642, 28.34], [-8.205, 2.641, 28.341], [-12.457, 2.65, 28.281]]}}], "notes_on_the_results": {"notes": ["the search could add or remove atoms at the chemical potentials given, as if from a reservoir, and the interface energy includes what that gained; had the two crystals been their only source, with pure elements left over, the same cells would give 1.86 J/m², or less if those elements reacted in turn"]}, "run_times": ["structure search with the learned potential PET-MAD (234 atoms): 1,113 s on 16 vCPUs (AMD EPYC).", "r²SCAN relaxation in our DFT code (234 atoms): 346 s on 16 vCPUs (AMD EPYC).", "r²SCAN single point in our DFT code (234 atoms): 988 s on 60 vCPUs (AMD EPYC)."]}